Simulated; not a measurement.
{"subject": "Diffusion of one W adatom on Ag(100)", "series": ["Adatoms on Ag(100), in which the adatom changes", "W adatoms on metals' fcc (100) faces, in which the substrate's metal changes"], "substrate": "The cell has Ag₈₀ and one adatom, in 11.53 × 11.53 Å at 90°, and is 23.7 Å high. It was cut from the fcc crystal (a = 4.077 Å in r²SCAN+rVV10), with close-packed rows along x, and its lowest 32 atoms are held. The clean slab was relaxed in each semilocal method, also from one random shake, which found nothing lower by over 0.02 eV. No other reconstruction was tried, whatever the real face does.", "method": {"r²SCAN+rVV10": "Plane-wave PAW in the DFT code, with a cutoff of 450 eV (the middle of a smooth one), 3 × 3 k-points centred on Γ, Gaussian smearing of 0.15 eV extrapolated to zero, and a dipole correction. Spin is collinear, with a free moment. Each site and saddle is converged to 0.03 eV/Å on DFT's own forces, and each saddle's DFT curvature along its path is negative or nearly zero, unless a doubt says otherwise. Forces had an SCF tolerance of 1e-6 eV an atom, which is looser than the default. Each energy had the default, and the program's search for lower electronic states.", "PBEsol": "Converged in the same way at its own lattice constant (-0.6%), with a cutoff of 420 eV. Its points began at r²SCAN+rVV10's, and it had no search of its own for other sites or paths.", "RPBE": "Converged in the same way at its own lattice constant (+3.3%), with a cutoff of 420 eV. Its points began at r²SCAN+rVV10's, and it had no search of its own for other sites or paths.", "search": "The learned potential PET-MAD-S v1.6.0 and then PET-OMat-S v1.0.0, corrected to this case's 15 r²SCAN+rVV10 points, proposed the structures. From 4 unlike places it found 1 site and traced 1 path between sites, and 2 exchanges with one surface atom, of which DFT followed the lowest if it came within about 0.6 eV of the hops. Every energy here is DFT's, but which sites a saddle joins, and the stability of each point in other directions, rest on that corrected potential.", "left_out": "The energies have no zero-point or thermal part, and no spin–orbit coupling. The cell is neutral, and the surface has no defects but those named."}, "known_errors": ["Against 87 measured barriers on flat faces, mostly of metals, r²SCAN+rVV10's median error is 26% (0.08 eV), more often too high than too low, which misses our mark of 20%. Between cases that share an adatom or a substrate and differ by over 0.1 eV, it has the right order in 169 of 186 pairs, with a mean error of 47% of the mean difference. The measurements have errors too, and those of different laboratories sometimes differ severalfold. On the 67 that all three have, the median errors are 25% in r²SCAN+rVV10, 26% in PBEsol and 19% in RPBE.", "Against 26 measured adsorption energies of metal atoms, nearly all on metals, r²SCAN+rVV10's median error is 26% (0.53 eV; always guessing the measured median gives 15%), and it binds too strongly in 21. That misses our mark of 10%.", "A harder search from other starts, begun on another potential, was made for 24 random cases of this sort. It changed none of 31 barriers by over 0.03 eV, and 2 more had a value in only one of the searches. Rearranged structures are only met by chance, and it met one over 0.1 eV below the usual search's lowest in 1 of those cases. In one its lowest site was 1.6 eV (20%) higher.", "In 15 random cases on flat metals, two more layers with a finer k-mesh and more vacuum changed barriers by a mean of 0.01 eV (2% of their mean size) and at most 0.03 eV, and adsorption energies by a mean of 0.04 eV (1% or less of their mean size) and at most 0.14 eV. In 1 case the larger cell gave no barrier. In one more the two cells' lowest sites were unlike structures, 2.8 eV apart.", "In 11 random cases on flat metals, a wider cell changed barriers by a mean of 0.01 eV (3% of their mean size) and at most 0.07 eV, and adsorption energies by a mean of 0.04 eV (1% of their mean size) and at most 0.11 eV. In one more the two cells' lowest sites were unlike structures, 1.1 eV apart."], "meanings": "An adsorption energy is from the clean slab and the free atom, and is negative where the atom binds. A barrier for hopping is the highest saddle on the lowest route that was found from the adatom's lowest site to a copy of it, less that site's energy. A structure counts as rearranged, and not as a site, if an atom of the slab has left its place, or if the adatom lies over 2 Å below where it would touch the slab from above (by covalent radii). In an exchange the adatom takes a surface atom's place, and that atom becomes the adatom. Its barrier also counts from the lowest site.", "energies_eV": {"barrier for hopping, in the easiest direction": {"r²SCAN+rVV10": 0.618, "PBEsol": 0.803, "RPBE": 0.606}, "barrier for exchange with a surface atom": {"r²SCAN+rVV10": 0.496, "PBEsol": 0.42, "RPBE": 0.291}, "adsorption energy": {"r²SCAN+rVV10": -2.667, "PBEsol": -3.16, "RPBE": -2.184}, "energy after an exchange, from the adatom's lowest site": {"r²SCAN+rVV10": -0.967}}, "agreement_between_methods": ["The barrier for hopping spans 0.197 eV among these 3 methods, or 29% of their mean size.", "The adsorption energy spans 0.976 eV among these 3 methods, or 37% of their mean size.", "Of the easiest hop and exchange, exchange is lower in r²SCAN+rVV10, PBEsol and RPBE.", "They agree on the sign of each energy that more than one of them gives."], "rates_per_second": {"about": "At 25, 100, 250 and 400 °C, for crossing one copy of that saddle from the site that its barrier counts from, by transition-state theory with no tunnelling or recrossing. Every method takes r²SCAN+rVV10's prefactors, which treat the adatom alone, on a held slab, as a quantum harmonic oscillator. The prefactors haven't been checked against measurements, and an error of 0.1 eV in a barrier changes a rate 49-fold at 25 °C and 5.6-fold at 400 °C.", "hopping, in the easiest direction": {"prefactor": "2.3e12, 2.3e12, 2.3e12, 2.3e12 (from vibrations of 2.1, 2.1 and 2.6 THz at the site, and 1.9 and 2.8 THz across the saddle)", "r²SCAN+rVV10": "8.2e1, 1.0e4, 2.6e6, 5.4e7", "PBEsol": "6.1e-2, 3.3e1, 4.2e4, 2.2e6", "RPBE": "1.3e2, 1.5e4, 3.3e6, 6.7e7", "fastest_over_slowest": "2.1e3, 4.6e2, 79, 30"}, "exchange with a surface atom": {"prefactor": "2.3e12, 2.3e12, 2.3e12, 2.3e12 (assumed to be that for hopping in the easiest direction, so these rates may be tenfold off or more)", "r²SCAN+rVV10": "9.5e3, 4.6e5, 3.8e7, 4.4e8", "PBEsol": "1.8e5, 4.9e6, 2.1e8, 1.6e9", "RPBE": "2.8e7, 2.7e8, 3.6e9, 1.5e10", "fastest_over_slowest": "2.9e3, 5.9e2, 94, 34"}}, "routes_in_r²SCAN+rVV10": {"barrier for hopping, in the easiest direction": "Routes of this height span the whole plane. On the corrected potential one of them has 1 move, of 2.9 Å, and advances by (-2.9, 0.0) Å.", "barrier for exchange with a surface atom": "On the corrected potential the Ag atom that is pushed out ends 4.0 Å from where the adatom was."}, "sites_and_saddles_in_r²SCAN+rVV10": {"lowest site": {"place": "a fourfold hollow", "nearest_neighbours_A": "3 Ag at 2.76, 1 Ag at 2.77", "height_over_the_clean_slab's_outermost_atom_A": 1.81, "most_displaced_atom_of_the_slab": "Ag, by 0.08 Å", "adatom's_Bader_charge_e": 0.28, "adatom's_Hirshfeld_moment_muB": 4.08, "cell's_moment_muB": 4.79, "change_in_the_work_function_eV": -0.12, "atoms_around_the_adatom_A": "W 0.00 0.00 0.00; Ag -1.49 -1.49 -1.78; Ag 1.49 -1.49 -1.78; Ag 1.49 1.49 -1.78; Ag -1.49 1.49 -1.78; Ag 0.00 0.00 -3.80"}, "saddle of the hop": {"energy_over_the_lowest_site_eV": 0.618, "place": "a bridge", "nearest_neighbours_A": "1 Ag at 2.68, 1 Ag at 2.69", "height_over_the_clean_slab's_outermost_atom_A": 2.11, "most_displaced_atom_of_the_slab": "Ag, by 0.13 Å", "adatom's_Bader_charge_e": 0.21, "adatom's_Hirshfeld_moment_muB": 4.55, "cell's_moment_muB": 5.15, "change_in_the_work_function_eV": -0.16, "adatom's_rough_share_of_the_motion_along_the_path": 0.93, "atoms_around_the_adatom_A": "W 0.00 0.00 0.00; Ag 0.00 1.53 -2.21; Ag 0.00 -1.54 -2.20; Ag -2.85 1.43 -2.06; Ag 2.84 1.43 -2.07; Ag -2.85 -1.44 -2.06; Ag 2.84 -1.44 -2.07"}, "saddle of the exchange": {"energy_over_the_lowest_site_eV": 0.496, "nearest_neighbours_A": "3 Ag at 2.65, 1 Ag at 2.83, 1 Ag at 3.14", "height_over_the_clean_slab's_outermost_atom_A": 1.23, "most_displaced_atom_of_the_slab": "Ag, by 1.36 Å, with its neighbours 2 Ag at 2.62, 1 W at 2.65, 1 Ag at 2.87, 1 Ag at 2.96 Å", "adatom's_Bader_charge_e": 0.38, "adatom's_Hirshfeld_moment_muB": 3.69, "cell's_moment_muB": 4.26, "change_in_the_work_function_eV": 0.03, "adatom's_rough_share_of_the_motion_along_the_path": 0.32, "atoms_around_the_adatom_A": "W 0.00 0.00 0.00; Ag -1.21 1.99 -1.26; Ag 1.99 -1.21 -1.26; Ag -1.85 -1.85 -0.45; Ag 1.82 1.82 -1.19; Ag 0.32 0.32 -3.10; Ag -2.52 0.38 -3.19; Ag 0.38 -2.52 -3.18"}, "end of the exchange": {"energy_over_the_lowest_site_eV": -0.967, "nearest_neighbours_A": "1 Ag at 2.73, 1 Ag at 2.83, 2 Ag at 2.84, 1 Ag at 2.85, 1 Ag at 2.86, 1 Ag at 2.87, 2 Ag at 2.91", "height_over_the_clean_slab's_outermost_atom_A": -0.06, "most_displaced_atom_of_the_slab": "Ag, by 2.69 Å, with its neighbours 1 W at 2.73, 2 Ag at 2.76, 1 Ag at 2.79 Å", "place": "in the place of the atom that it pushed out", "adatom's_Bader_charge_e": 0.52, "adatom's_Hirshfeld_moment_muB": 2.93, "cell's_moment_muB": 3.66, "change_in_the_work_function_eV": -0.07, "atoms_around_the_adatom_A": "W 0.00 0.00 0.00; Ag -1.39 -1.38 1.90; Ag 1.45 1.45 -1.96; Ag 1.45 -1.46 -1.96; Ag -1.46 1.45 -1.96; Ag -1.45 -1.45 -1.98; Ag 0.00 2.86 0.05; Ag 2.86 0.00 0.05; Ag 0.04 -2.91 0.09; Ag -2.91 0.04 0.09; Ag 0.00 0.00 -3.99; Ag 2.87 2.87 0.06; Ag 2.90 -2.88 0.07; Ag -2.88 2.90 0.07; Ag -2.89 -2.89 0.09"}}, "clean_surface": {"work_function_eV": {"r²SCAN+rVV10": 4.29, "PBEsol": 4.39, "RPBE": 4.06}, "top_layer's_d_band_centre_from_the_Fermi_level_eV": {"r²SCAN+rVV10": {"Ag": -4.38}}}, "free_atom": {"moment_muB": {"r²SCAN+rVV10": 6.0, "PBEsol": 6.0, "RPBE": 6.0}, "note": "Each is that method's lowest state, while the real atom has 4 unpaired electrons (by ASE's table)."}, "run_times": ["r²SCAN+rVV10 relaxation of a bulk metal in the DFT code (1 atoms): 8 s on 8 vCPUs (AMD EPYC).", "r²SCAN+rVV10 relaxation of a clean slab (80 atoms): 456 s on 16 vCPUs (AMD EPYC).", "search for sites and paths on the learned potential PET-MAD-S v1.6.0 (81 atoms): 177 s on 8 vCPUs (AMD EPYC).", "r²SCAN+rVV10 single points that steer the search in the DFT code, 4 runs (81 atoms): 142 to 470 s each on 16 vCPUs (AMD EPYC, AMD EPYC 9755).", "search for sites and paths on the learned potential PET-OMat-S v1.0.0, corrected to the DFT points so far, 3 runs (81 atoms): 147 to 180 s each on 8 vCPUs (AMD EPYC).", "r²SCAN+rVV10 points that settle a minimum, and its search for lower states, in the DFT code, 2 runs (81 atoms): 663 to 795 s each on 16 vCPUs (AMD EPYC, Intel Xeon).", "r²SCAN+rVV10 points that settle a saddle, and its search for lower states, in the DFT code, 2 runs (81 atoms): 615 to 2,811 s each on 16 vCPUs (AMD EPYC, Intel Xeon).", "r²SCAN+rVV10 single point of a clean slab, with the search for lower states, in the DFT code (80 atoms): 440 s on 16 vCPUs (AMD EPYC).", "r²SCAN+rVV10 states of a free atom in the DFT code (1 atoms): 31 s on 8 vCPUs (AMD EPYC).", "r²SCAN+rVV10 single points for the adatom's vibrations in the DFT code, 2 runs (81 atoms): 1,382 to 1,527 s each on 16 vCPUs (AMD EPYC 9755, Intel Xeon 6975P-C).", "PBEsol relaxation of a bulk metal in the DFT code (1 atoms): 8 s on 8 vCPUs (AMD EPYC).", "PBEsol relaxation of a clean slab, 2 runs (80 atoms): 26 to 237 s each on 16 vCPUs (AMD EPYC).", "PBEsol single point of a clean slab, with the search for lower states, in the DFT code (80 atoms): 247 s on 16 vCPUs (AMD EPYC).", "PBEsol states of a free atom in the DFT code (1 atoms): 13 s on 8 vCPUs (AMD EPYC).", "PBEsol points that settle a minimum, and its search for lower states, in the DFT code (81 atoms): 664 s on 16 vCPUs (Intel Xeon).", "PBEsol points that settle a saddle, and its search for lower states, in the DFT code, 2 runs (81 atoms): 528 to 535 s each on 16 vCPUs (AMD EPYC).", "RPBE relaxation of a bulk metal in the DFT code (1 atoms): 8 s on 8 vCPUs (AMD EPYC).", "RPBE relaxation of a clean slab, 2 runs (80 atoms): 24 to 261 s each on 16 vCPUs (AMD EPYC).", "RPBE single point of a clean slab, with the search for lower states, in the DFT code (80 atoms): 280 s on 16 vCPUs (AMD EPYC).", "RPBE states of a free atom in the DFT code (1 atoms): 13 s on 8 vCPUs (AMD EPYC).", "RPBE points that settle a minimum, and its search for lower states, in the DFT code (81 atoms): 701 s on 16 vCPUs (Intel Xeon).", "RPBE points that settle a saddle, and its search for lower states, in the DFT code, 2 runs (81 atoms): 551 to 1,491 s each on 16 vCPUs (AMD EPYC, Intel Xeon)."]}